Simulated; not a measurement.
{"formula": "ErNi10Si2", "space_group": "P4/nmm", "property": "electric field gradients and quadrupole couplings", "method": {"name": "r²SCAN", "program": "our DFT code", "known_error": "In our tests on 74 crystals, none a known magnet or with a U, 83 quadrupole couplings lay typically 10% from the measured ones, but small ones can be far off, and in four salts with nearly degenerate d orbitals Fe's Mössbauer splittings were mostly 1.6 to 3 times too large."}, "notes": ["The gradients are for atoms at rest. Vzz is the tensor's principal value of largest size. A coupling is the size of eQVzz/h, for the isotope's tabulated quadrupole moment Q (Stone, IAEA, INDC(NDS)-0833, 2021). A site's number counts its element's sites in the structure's order.", "In our tests on five metals of lanthanides with 4f in the core, each relaxed in both codes, our DFT code's and VASP's gradients at atoms other than the lanthanide and Pt differed by up to a quarter, and small ones and their asymmetries by more.", "Any hyperfine field from the 4f moments of Er is left out.", "The remaining notes are on the crystal's structure and ground state.", "Er is calculated as trivalent, with its 4f electrons held in the core, so their moment and levels are left out. Its PAW file is pslibrary's, regenerated with an added f projector that was set by agreement with VASP."], "caution": "Some of these results are doubtful; see the notes after them.", "structure": {"origin_choice": 2, "cell": {"a": 8.067, "c": 4.627}, "sites": [["Er", "2c", 0.25, 0.25, 0.2207], ["Ni", "4d", 0, 0, 0], ["Ni", "8i", 0.25, 0.0266, 0.7295], ["Ni", "8i", 0.25, 0.6028, 0.2391], ["Si", "4e", 0, 0, 0.5]], "relaxed_in": "r²SCAN", "starting_structure": "a measured one from the Crystallography Open Database"}, "values": {"sites": {"Er": {"Vzz_1e21_V_per_m2": null}, "Ni1": {"Vzz_1e21_V_per_m2": 2.31, "asymmetry": 0.15, "Vzz_axis": "at 26° to its shortest bond (to Si)", "isotope": "61Ni", "quadrupole_coupling_size_MHz": 9.06, "highest_NQR_line_MHz": 4.55}, "Ni2": {"Vzz_1e21_V_per_m2": -1.0, "asymmetry": 0.78, "Vzz_axis": "towards a neighbouring Ni", "isotope": "61Ni", "quadrupole_coupling_size_MHz": 3.91, "highest_NQR_line_MHz": 2.14}, "Ni3": {"Vzz_1e21_V_per_m2": -1.67, "asymmetry": 0.48, "Vzz_axis": "towards a neighbouring Ni", "isotope": "61Ni", "quadrupole_coupling_size_MHz": 6.53, "highest_NQR_line_MHz": 3.39}, "Si": {"Vzz_1e21_V_per_m2": -3.05, "asymmetry": 0.59}}}, "ground_state": {"method": "r²SCAN", "program": "our DFT code", "energy_above_hull_meV_per_atom": 8, "magnetic_order_without_4f_moments": "ferromagnetic", "kind_of_order_is_decided_in_this_method": false}, "notes_on_the_results": {"notes": ["The run for the nuclei lost most of the crystal's weak moments, so its values aren't those of the magnetic state.", "In 10²¹ V/m², Vzz comes out as −1.32 (asymmetry 0.00) at Er. That isn't given as a value, since the 4f electrons are frozen as a round shell, which leaves out their own gradient.", "By Löwdin's projections, Ni1's d orbitals hold 8.87 electrons, and dxy + dx²−y² − (dxz + dyz)/2 − dz² is +0.02, with z along the axis of Vzz; Ni2's d orbitals hold 8.89 electrons, and dxy + dx²−y² − (dxz + dyz)/2 − dz² is −0.07, with z along the axis of Vzz; Ni3's d orbitals hold 8.88 electrons, and dxy + dx²−y² − (dxz + dyz)/2 − dz² is −0.05, with z along the axis of Vzz. These counts move charge from anions to cations, so they compare only between sites with like neighbours, and to about 0.03 electron. A positive imbalance makes Vzz more positive, but uneven p orbitals, which aren't counted, often outweigh it.", "The gradient at Ni1, Ni2 and Ni3 is less sure than the known error says. In our repeats of gradients over 0.3 × 10²¹ V/m² that passed our other checks, our DFT code's and VASP's sizes differed by over a quarter at 17 of 48 sites of Ni and 12 of 44 of Ir, against 4% of all others.", "At Si, a coarser mesh of k-points may change the gradient by up to a quarter, or by 0.04 × 10²¹ V/m² where it is small.", "The remaining notes are on the crystal's structure and ground state.", "The magnetic order is undecided, since the lowest states are too close to rank with confidence. DFT often gives a metal weak moments, outside its 4f shells, that the real one lacks, so this one's may not be real. In the real crystal, ordered 4f spins can induce such weak moments, and set their order."]}, "run_times": {"this_property": ["Our DFT code, r²SCAN single point with electric field gradients, 2 runs (26 atoms, spin-polarised): 2.4 min (225 k-points) and 3.5 min (350 k-points) on 16 vCPUs (AMD EPYC).", "Our DFT code, r²SCAN single point (26 atoms, 300 k-points, spin-polarised): 2.3 min on 16 vCPUs (AMD EPYC).", "Together these used 2.2 vCPU-hours."]}}